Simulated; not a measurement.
{"formula": "Dy2W3O12", "space_group": "C2/c", "property": "effective masses", "method": {"name": "r²SCAN without spin–orbit coupling or phonons, as the bare bands' conductivity masses, averaged over each edge's carriers at 300 K", "program": "Our DFT code and BoltzTraP2 26.3.1"}, "notes": ["A carrier's mass is the harmonic mean over directions.", "The distance to the next band is the least at one k-point, among the states within 0.1 eV of the edge.", "Spin–orbit coupling on its heavy atoms can change the masses markedly.", "Real 4f levels, which are left out, can lie within the gap, and then take the place of a band edge.", "Coordinates of k are in the reciprocal axes of the conventional cell.", "The remaining notes are on the crystal's structure and ground state.", "Dy is calculated as trivalent, with its 4f electrons held in the core, so their moment and levels are left out. Its PAW file is pslibrary's, regenerated with an added f projector that was set by agreement with VASP.", "The gap in r²SCAN is usually too narrow, but the 4f levels that are left out, above all Pr's and Tb's, can really lie inside a wide gap, and make the real one narrower still.", "The ground state's values with spin–orbit coupling are our DFT code's without it, plus the changes that VASP finds in r²SCAN, since our DFT code can't add it with our PAW files that hold 4f electrons in the core."], "caution": "Some of these results are doubtful; see the notes after them.", "structure": {"cell": {"a": 7.581, "b": 11.285, "c": 11.287, "beta": 109.21}, "sites": [["Dy", "8f", 0.1658, 0.1232, 0.0922], ["W", "4e", 0, 0.8684, 0.25], ["W", "8f", 0.1467, 0.3913, 0.5534], ["O", "8f", 0.0527, 0.2817, 0.441], ["O", "8f", 0.0613, 0.4625, 0.9217], ["O", "8f", 0.1339, 0.048, 0.458], ["O", "8f", 0.1296, 0.2086, 0.8931], ["O", "8f", 0.1692, 0.0404, 0.7203], ["O", "8f", 0.2239, 0.3172, 0.7017]], "relaxed_in": "r²SCAN", "starting_structure": "a calculated one from the Materials Project"}, "values": {"electron_mass_mₑ": 2.7, "electron_masses_by_direction_mₑ": {"at 6° from the normal to the bc plane": 1.8, "along b": 2.8, "at 6° from c": 5.3}, "electron_density_of_states_mass_mₑ": 2.8, "effective_density_of_conduction_states_at_300_K_per_cm3": 1.2e+20, "conduction_bottom_at": "Γ", "distance_to_the_next_conduction_band_eV": 0.0, "hole_mass_mₑ": 4.8, "hole_masses_by_direction_mₑ": {"at 8° from c": 3.4, "along b": 4.1, "at 8° from the normal to the bc plane": 11}, "hole_density_of_states_mass_mₑ": 6.7, "effective_density_of_valence_states_at_300_K_per_cm3": 4.4e+20, "valence_top_at": "near k = (0.22, 1, 0.11)", "distance_to_the_next_valence_band_eV": 0.0}, "ground_state": {"method": "r²SCAN", "program": "our DFT code", "energy_above_hull_meV_per_atom": 0, "magnetic_order_without_4f_moments": "none"}, "notes_on_the_results": {"on_the_method": {"known_error": "We have no test on bands as narrow as its holes', whose masses depend strongly on the functional, and whose real carriers often hop as small polarons."}}, "run_times": {"this_property": ["Our DFT code, r²SCAN single point with band energies, 6 runs (34 atoms, 24 k-points): from 13 s (bands at 12 k-points) to 83 s (bands at 320 k-points) on 16 vCPUs (AMD EPYC), summing to 4.6 min.", "Our DFT code, r²SCAN single point with band energies (34 atoms, 24 k-points, bands at 1 k-point): 24 s on 4 vCPUs (AMD EPYC).", "BoltzTraP2, band interpolation and Boltzmann transport (34 atoms, 15 bands, 550 irreducible k-points): 21 s on 4 vCPUs (Intel Xeon).", "Together these used 76 vCPU-minutes."]}}